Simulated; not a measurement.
{"property": "hyperfine couplings of a paramagnetic defect, as ESR and ENDOR would see them", "host": "monoclinic ZrO₂", "formula": "ZrO2", "defect": "La on a site of Zr next to Y on a site of Zr", "symbol": "La_Zr–Y_Zr", "charge": -1, "spin_S": "1/2", "method": "Every coupling is calculated by DFT, and not measured, in the plane-wave PAW program VASP 6.6.1 (a patched build), with the tensors as in Szász, Hornos, Marsman and Gali (Phys. Rev. B 88, 075202). Each is under its method's name: the screened hybrid HSE06; DD-PBE0, an unscreened hybrid with a share of 1/ε∞ = 0.206 of exact exchange (with ε∞ from r²SCAN in our DFT code); the meta-GGA r²SCAN; or the GGA PBEsol. With less exact exchange a trapped carrier tends to spread further. The cell has 144 sites, on r²SCAN's lattice from our DFT code, with the Γ point alone, a cutoff of 400 eV and the PAW files La_GW, O, Y_sv and Zr_sv_GW. The starting structure and the spin came from an earlier search over sites, shapes and spins, in r²SCAN and HSE06 in our DFT code. HSE06 relaxed it at that spin, aiming at forces under 0.05 eV/Å. Each method was then made self-consistent at that one structure and spin, from HSE06's orbitals. The contact term includes VASP's perturbative term for the core's polarisation at O, which VASP finds with a GGA's potential in every method. It leaves out the frozen core's polarisation at La, Y and Zr. No quadrupole coupling is given for La, as the field gradient there depends too much on the PAW file or on spin–orbit coupling. The calculation is scalar-relativistic, with no spin–orbit coupling, and so has no g shift and no orbital term. It has no vibrations either. Nuclear spins, moments and abundances are from EasySpin's table, after Stone (IAEA INDC(NDS)-0658 and 0650).", "lab_check": "For nuclei other than transition-metal guests' own, the method passed its check against 73 measured couplings of 45 centres: HSE06's median error in a coupling's size was 7%, with 65 within 30%. DD-PBE0's was 7%, r²SCAN's 10% and PBEsol's 19%. HSE06's median error in 16 measured quadrupole couplings' sizes was 8%, and 58 of 71 centres had the point group of their source's model. Signs weren't checked, and many of the measured values were read from abstracts or from others' tables. Another 8 measured centres have no finished calculation.", "known_error": "In tests in HSE06 on a few centres, the largest coupling of the atom with the most spin changed by up to 7% in a cell twice as large (5 centres, in SiC, AlN, Si₃N₄ and HfO₂), by up to 3% with a higher cutoff and finer grids (9 centres), and by under 1% when relaxed further (10). In the first two of those tests, weaker couplings changed by up to 11% and 6%. All of those were at the Γ point. For five more centres in smaller cells of InGaZnO₄, In₂O₃ and ZnO, three of them at a mean-value point, the higher cutoff and finer grids changed none by over 4%. In narrower gaps the spin reaches further, and the errors are larger: for Se⁺ in Si, in PBEsol, 512 sites on a mesh changed the nearest Si's coupling by about 20%, and a weaker one by over a factor of two. Each PAW file was tested on a few small radicals or free ions, against all-electron X2C in PySCF in the same functional, with the coupling's operator by our own code. Each isotope below has VASP's error in a for the worst test with s-like spin, and for the worst with pure p or d spin, whose a comes from polarisation alone, where there was such a test. Those errors are percentages of the all-electron HSE06 value, and a positive one lies on the side away from zero. With p or d spin, much of r²SCAN's and PBEsol's difference from HSE06 in a is this error in the core's treatment, so b and the atoms' spins compare the functionals more fairly. The field gradients weren't tested in that way. Quadrupole couplings of B, Zn, Ga, Ge and In may be somewhat off. Searching 61 defects again, with three times the random moves, found a lower state at 7 of their 183 stable charges (4%).", "definitions": "Couplings are for H = S·A·I, with the state's whole spin S, and include the sign of the isotope's magnetic moment. The isotropic part a is the contact term. The axial part b is half of the dipolar principal value of largest size, so an axial tensor has a + 2b along its axis and a − b across it. At g = 2, 28.0 MHz splits a line by 1 mT. Vzz is the electric field gradient's principal value of largest size, and η is |Vxx − Vyy|/|Vzz|. In the methods other than HSE06, b and Vzz are from the principal values whose axes lie nearest to HSE06's. An atom's spin is the net spin, in electrons, of all the space that is nearer to it than to any other atom, so a vacancy's is shared among its neighbours. The parts by angular momentum are those within its PAW sphere, which misses much of a diffuse orbital and can take in some of a neighbour's. Places are in Å from the defect's middle. They and the axes are in the Cartesian frame of the primitive cell below. A small v is a vacancy.", "notes": ["In the search this charge was never the lowest, at any Fermi level in the gap, so it would be seen only out of equilibrium, as after light or irradiation.", "A small a of Zr is rough, and wasn't used in finding the point group. The couplings were calculated with VASP's fine grid doubled. "], "structure_in_HSE06": {"in_words": "One Y lies on a 7-fold site of Zr, with 7 O at 2.16 to 2.48 Å. One La lies on a 7-fold site of Zr, with 7 O at 2.26 to 2.45 Å. Those two atoms are 3.93 Å apart.", "atoms_as_element_x_y_z_spin": ["Y 1.43 1.33 -0.23 -0.01", "La -1.43 -1.33 0.23 0.03", "O -0.52 2.23 -0.46 0.00", "O 0.70 -0.51 0.66 0.54", "O 2.13 2.74 1.33 0.00", "O 2.58 2.83 -1.42 0.00", "O -0.30 -3.15 -0.50 0.00", "O 0.51 0.42 -2.09 0.00", "O 3.02 0.01 -1.22 0.00", "O -2.36 0.18 -1.28 0.00", "O -0.72 -2.12 2.36 0.01", "O -3.16 -2.61 1.33 0.01", "O -2.75 0.25 1.54 0.00", "O -2.71 -2.54 -1.47 0.01", "O 2.55 0.04 1.56 0.40"]}, "spin_on_all_atoms_by_element": {"HSE06": {"La": 0.03, "O": 0.99, "Y": -0.01, "Zr": -0.02}, "DD-PBE0": {"La": 0.03, "O": 0.99, "Y": -0.01, "Zr": -0.02}, "r²SCAN": {"La": 0.03, "O": 0.99, "Y": -0.01, "Zr": -0.02}, "PBEsol": {"La": 0.04, "O": 0.98, "Y": -0.01, "Zr": -0.01}}, "isotopes": {"¹³⁹La": {"I": "7/2", "γ/2π_MHz/T": 6.061, "Q_barn": 0.2, "natural_abundance_percent": 99.91, "tests_on_radicals": {"with pure d spin": "none", "with s-like spin": {"all_electron_a_in_HSE06_MHz": 2920, "VASP's_error_percent": {"HSE06": -8, "r²SCAN": -11, "PBEsol": -17}}, "VASP's_error_in_b_in_HSE06_percent": -2}}, "⁸⁹Y": {"I": "1/2", "γ/2π_MHz/T": -2.095, "natural_abundance_percent": 100.0, "tests_on_radicals": {"with pure d spin": "none", "with s-like spin": {"all_electron_a_in_HSE06_MHz": -782, "VASP's_error_percent": {"HSE06": 3, "r²SCAN": 4, "PBEsol": 3}}, "VASP's_error_in_b_in_HSE06_percent": 8}}, "¹⁷O": {"I": "5/2", "γ/2π_MHz/T": -5.774, "Q_barn": -0.0256, "natural_abundance_percent": 0.038, "tests_on_radicals": {"with s-like spin": {"all_electron_a_in_HSE06_MHz": -275, "VASP's_error_percent": {"HSE06": 3, "r²SCAN": 15, "PBEsol": 6}}, "with pure p spin": {"all_electron_a_in_HSE06_MHz": -58.8, "VASP's_error_percent": {"HSE06": 5, "r²SCAN": 69, "PBEsol": 19}}, "VASP's_error_in_b_in_HSE06_percent": 2}}, "⁹¹Zr": {"I": "5/2", "γ/2π_MHz/T": -3.975, "Q_barn": -0.176, "natural_abundance_percent": 11.22, "tests_on_radicals": {"with pure d spin": {"all_electron_a_in_HSE06_MHz": 241, "VASP's_error_percent": {"HSE06": 16, "r²SCAN": 58}}, "with s-like spin": {"all_electron_a_in_HSE06_MHz": -255, "VASP's_error_percent": {"HSE06": -12, "r²SCAN": -9, "PBEsol": -10}}, "VASP's_error_in_b_in_HSE06_percent": 0}}}, "about_the_shells": "No symmetry was imposed on the runs. The approximate point group has those of the crystal's operations that keep the nearby atoms within 0.07 Å (0.2 Å in a flexible network, if its bonds match), and the main spins and their couplings within 15%, in HSE06 or on a mesh if one was run. Spins and tensors are averaged over it, since the supercell and its k-point often have less symmetry than the defect. Where they split like nuclei by more than that, the group found is too low. A shell is the nuclei of one element that lie about as far from the defect's middle and whose principal values match within about 5% of the largest, by symmetry or by chance. Its values are their mean, and its place, neighbours and axis are those of one of them. Only the defect's own atoms, those with the most spin and the most strongly coupled are given, and none that lies nearly as close to the defect's image in the next cell. The values are for one frozen structure, whose spin can be gathered on fewer atoms than ESR finds. A real centre that hops or tunnels between like distortions shows their average, and one on another of the host's sites may differ.", "approximate_point_group": "C1", "shells": [{"nucleus": "¹³⁹La", "count": 1, "role": "the defect's own", "place_Å": "-1.43 -1.33 0.23", "from_the_nearest_atom_with_the_most_spin_Å": 2.31, "neighbours": "7 O at 2.26 to 2.45 Å", "spin_on_each_atom": {"HSE06": 0.031, "DD-PBE0": 0.032, "r²SCAN": 0.033, "PBEsol": 0.035}, "spin_in_its_sphere_in_HSE06": {"s": 0.004, "p": 0.02, "d": 0.006, "f": 0.004}, "isotropic_a_MHz": {"HSE06": 163, "DD-PBE0": 158, "r²SCAN": 176, "PBEsol": 118}, "axial_b_MHz": {"HSE06": 50.1, "DD-PBE0": 50.7, "r²SCAN": 53.7, "PBEsol": 56.5}, "principal_values_in_HSE06_MHz": [263, 113, 112], "axis_of_b_in_HSE06": "0.91 0.36 0.19"}, {"nucleus": "⁸⁹Y", "count": 1, "role": "the defect's own", "place_Å": "1.43 1.33 -0.23", "from_the_nearest_atom_with_the_most_spin_Å": 2.17, "neighbours": "7 O at 2.16 to 2.48 Å", "spin_on_each_atom": {"HSE06": -0.008, "DD-PBE0": -0.008, "r²SCAN": -0.007, "PBEsol": -0.005}, "spin_in_its_sphere_in_HSE06": {"s": -0.002, "p": -0.004, "d": -0.01, "f": 0.001}, "isotropic_a_MHz": {"HSE06": 8.05, "DD-PBE0": 7.54, "r²SCAN": 6.46, "PBEsol": 5.22}, "axial_b_MHz": {"HSE06": -0.51, "DD-PBE0": -0.51, "r²SCAN": -0.53, "PBEsol": -0.56}, "principal_values_in_HSE06_MHz": [8.83, 8.3, 7.03], "axis_of_b_in_HSE06": "0.61 0.78 0.15"}, {"nucleus": "¹⁷O", "count": 1, "role": "the one with the most spin in HSE06", "place_Å": "0.70 -0.51 0.66", "neighbours": "1 Zr at 2.08 Å, 1 O at 2.14 Å, 1 Y at 2.17 Å and 1 La at 2.31 Å", "spin_on_each_atom": {"HSE06": 0.539, "DD-PBE0": 0.528, "r²SCAN": 0.502, "PBEsol": 0.449}, "spin_in_its_sphere_in_HSE06": {"s": 0.01, "p": 0.467}, "isotropic_a_MHz": {"HSE06": -54.5, "DD-PBE0": -49.9, "r²SCAN": -78.5, "PBEsol": -34.5}, "core's_part_of_a_in_HSE06_MHz": 75.7, "axial_b_MHz": {"HSE06": -87.9, "DD-PBE0": -86.2, "r²SCAN": -82.5, "PBEsol": -71.3}, "principal_values_in_HSE06_MHz": [-230, 34.0, 32.8], "axis_of_b_in_HSE06": "0.91 0.26 0.33", "quadrupole_coupling_eQVzz/h_MHz": {"HSE06": -9.56, "DD-PBE0": -9.31, "r²SCAN": -8.59, "PBEsol": -7.29}, "η_in_HSE06": 0.2}, {"nucleus": "¹⁷O", "count": 1, "place_Å": "2.55 0.04 1.56", "from_the_nearest_atom_with_the_most_spin_Å": 2.14, "neighbours": "1 O at 2.14 Å, 3 Zr at 2.21 to 2.25 Å and 1 Y at 2.48 Å", "spin_on_each_atom": {"HSE06": 0.398, "DD-PBE0": 0.398, "r²SCAN": 0.385, "PBEsol": 0.365}, "spin_in_its_sphere_in_HSE06": {"s": 0.011, "p": 0.342}, "isotropic_a_MHz": {"HSE06": -68.4, "DD-PBE0": -64.1, "r²SCAN": -83.5, "PBEsol": -47.2}, "core's_part_of_a_in_HSE06_MHz": 55.8, "axial_b_MHz": {"HSE06": -64.9, "DD-PBE0": -64.6, "r²SCAN": -62.4, "PBEsol": -56.9}, "principal_values_in_HSE06_MHz": [-198, -3.6, -3.4], "axis_of_b_in_HSE06": "0.88 0.12 0.47", "quadrupole_coupling_eQVzz/h_MHz": {"HSE06": -6.18, "DD-PBE0": -6.15, "r²SCAN": -5.8, "PBEsol": -5.25}, "η_in_HSE06": 0.17}, {"nucleus": "⁹¹Zr", "count": 1, "place_Å": "0.98 -1.06 2.64", "from_the_nearest_atom_with_the_most_spin_Å": 2.08, "neighbours": "7 O at 2.02 to 2.37 Å", "spin_on_each_atom": {"HSE06": -0.017, "DD-PBE0": -0.016, "r²SCAN": -0.015, "PBEsol": -0.011}, "spin_in_its_sphere_in_HSE06": {"s": -0.003, "d": -0.014}, "isotropic_a_MHz": {"HSE06": 15.8, "DD-PBE0": 14.7, "r²SCAN": 12.4, "PBEsol": 10.1}, "axial_b_MHz": {"HSE06": -1.02, "DD-PBE0": -1.05, "r²SCAN": -1.15, "PBEsol": -1.41}, "principal_values_in_HSE06_MHz": [17.7, 16.0, 13.8], "quadrupole_coupling_eQVzz/h_MHz": {"HSE06": -45.9, "DD-PBE0": -45.9, "r²SCAN": -45.5, "PBEsol": -45.4}, "η_in_HSE06": 0.35}, {"nucleus": "⁹¹Zr", "count": 1, "place_Å": "3.21 1.66 2.92", "from_the_nearest_atom_with_the_most_spin_Å": 4.02, "neighbours": "7 O at 2.04 to 2.34 Å", "spin_on_each_atom": {"HSE06": 0.006, "DD-PBE0": 0.006, "r²SCAN": 0.006, "PBEsol": 0.007}, "spin_in_its_sphere_in_HSE06": {"s": 0.001, "p": 0.002, "d": 0.002}, "isotropic_a_MHz": {"HSE06": -8.44, "DD-PBE0": -8.12, "r²SCAN": -6.58, "PBEsol": -4.7}, "axial_b_MHz": {"HSE06": -3.8, "DD-PBE0": -3.88, "r²SCAN": -3.99, "PBEsol": -4.23}, "principal_values_in_HSE06_MHz": [-16.0, -4.66, -4.62], "axis_of_b_in_HSE06": "0.10 0.69 0.72", "quadrupole_coupling_eQVzz/h_MHz": {"HSE06": 30.1, "DD-PBE0": 30.1, "r²SCAN": 29.4, "PBEsol": 28.7}, "η_in_HSE06": 0.52}, {"nucleus": "¹⁷O", "count": 1, "place_Å": "-3.16 -2.61 1.33", "from_the_nearest_atom_with_the_most_spin_Å": 4.44, "neighbours": "3 Zr at 2.14 to 2.25 Å and 1 La at 2.42 Å", "spin_on_each_atom": {"HSE06": 0.011, "DD-PBE0": 0.012, "r²SCAN": 0.018, "PBEsol": 0.024}, "spin_in_its_sphere_in_HSE06": {"p": 0.01}, "isotropic_a_MHz": {"HSE06": -3.22, "DD-PBE0": -3.15, "r²SCAN": -4.29, "PBEsol": -2.84}, "core's_part_of_a_in_HSE06_MHz": 1.63, "axial_b_MHz": {"HSE06": -2.01, "DD-PBE0": -2.14, "r²SCAN": -3.04, "PBEsol": -3.82}, "principal_values_in_HSE06_MHz": [-7.23, -1.23, -1.19], "axis_of_b_in_HSE06": "0.66 0.58 -0.48", "quadrupole_coupling_eQVzz/h_MHz": {"HSE06": 0.91, "DD-PBE0": 0.89, "r²SCAN": 0.79, "PBEsol": 0.71}, "η_in_HSE06": 0.42}, {"nucleus": "⁹¹Zr", "count": 1, "place_Å": "3.58 -1.47 0.25", "from_the_nearest_atom_with_the_most_spin_Å": 3.07, "neighbours": "7 O at 2.05 to 2.25 Å", "spin_on_each_atom": {"HSE06": -0.005, "DD-PBE0": -0.005, "r²SCAN": -0.005, "PBEsol": -0.004}, "spin_in_its_sphere_in_HSE06": {"s": -0.001, "d": -0.003}, "isotropic_a_MHz": {"HSE06": 4.07, "DD-PBE0": 3.9, "r²SCAN": 3.93, "PBEsol": 3.8}, "axial_b_MHz": {"HSE06": 0.21, "DD-PBE0": 0.19, "r²SCAN": 0.25, "PBEsol": 0.17}, "principal_values_in_HSE06_MHz": [4.49, 3.97, 3.75], "axis_of_b_in_HSE06": "-0.47 0.74 0.48", "quadrupole_coupling_eQVzz/h_MHz": {"HSE06": -18.2, "DD-PBE0": -18.2, "r²SCAN": -17.9, "PBEsol": -17.4}, "η_in_HSE06": 0.38}], "agreement_between_methods": {"about": "Each is against HSE06. The overlap is 1 − Σ|s − s′|/Σ(|s| + |s′|) over all atoms, and is 1 where their spins are the same. The counts and the mean are over the shells above that have a principal value of 5 MHz or more in HSE06, and the mean is of the changes' sizes, in the principal value whose axis lies nearest to that of HSE06's largest. DD-PBE0 has nearly HSE06's share of exact exchange in this host, so their agreement is little test.", "DD-PBE0": {"overlap_of_the_atoms'_spins": 0.99, "shells_with_the_same_sign_of_a": "7 of 7", "same_strongest_shell": true, "mean_change_in_the_largest_principal_value_percent": 3}, "r²SCAN": {"overlap_of_the_atoms'_spins": 0.95, "shells_with_the_same_sign_of_a": "7 of 7", "same_strongest_shell": true, "mean_change_in_the_largest_principal_value_percent": 16}, "PBEsol": {"overlap_of_the_atoms'_spins": 0.88, "shells_with_the_same_sign_of_a": "7 of 7", "same_strongest_shell": true, "mean_change_in_the_largest_principal_value_percent": 26}}, "host_crystal": {"space_group": "P2_1/c", "primitive_cell_Å": ["5.1534 0.0000 -0.0098", "0.0000 5.2249 0.0000", "-0.8617 0.0000 5.2606"], "supercell_matrix": [[-1, -2, -1], [1, -2, 1], [-2, 1, 1]], "nearest_image_Å": 12.5}, "run_times": ["a rough start in PBEsol or PBEsol+U, an HSE06 relaxation, and the couplings in HSE06 and then in the three other methods, in VASP (144 atoms): 9,368 s on 16 vCPUs (Intel Xeon)."]}